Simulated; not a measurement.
{"formula": "InGa2CrSe6", "space_group": "C2/c", "property": "electric field gradients and quadrupole couplings", "method": {"name": "r²SCAN", "program": "dft", "known_error": "In our tests on 74 crystals, none a known magnet or with a U, 83 quadrupole couplings lay typically 10% from the measured ones, but small ones can be far off, and in four salts with nearly degenerate d orbitals Fe's Mössbauer splittings were mostly 1.6 to 3 times too large."}, "notes": ["The gradients are for atoms at rest. Vzz is the tensor's principal value of largest size. A coupling is the size of eQVzz/h, for the isotope's tabulated quadrupole moment Q (Stone, IAEA, INDC(NDS)-0833, 2021). A site's number counts its element's sites in the structure's order.", "Spin–orbit coupling is left out, which can move the gradients at and beside In. In our tests it moved some heavy elements' by next to nothing, and Bi's in Bi₂Se₃ by over half.", "The gradients are those of the magnetic state, whose order, uneven filling of the orbitals or slight distortion can give a site a gradient or an asymmetry that the structure's symmetry forbids. Where it makes a site's atoms differ, the largest is given. An NQR line leaves out the hyperfine field of that order, which would split it.", "The remaining notes are on the crystal's structure and ground state.", "r²SCAN can choose the wrong magnetic order, or give one to a crystal that really has none."], "caution": "Some of these results are doubtful; see the notes after them.", "structure": {"cell": {"a": 12.573, "b": 11.543, "c": 6.694, "beta": 101.84}, "sites": [["In", "4e", 0, 0.2341, 0.25], ["Ga", "8f", 0.1889, 0.0941, 0.7965], ["Cr", "4e", 0, 0.5888, 0.25], ["Se", "8f", 0.109, 0.4206, 0.1172], ["Se", "8f", 0.1291, 0.2704, 0.6197], ["Se", "8f", 0.1313, 0.079, 0.1124]], "relaxed_in": "r²SCAN", "starting_structure": "a calculated one from the Alexandria database"}, "values": {"sites": {"In": {"Vzz_1e21_V_per_m2": -7.05, "asymmetry": 0.04, "isotope": "115In", "quadrupole_coupling_size_MHz": 132, "highest_NQR_line_MHz": 21.9}, "Ga": {"Vzz_1e21_V_per_m2": 3.28, "asymmetry": 0.86, "Vzz_axis": "at 63° to its shortest bond (to Se)", "isotope": "69Ga", "quadrupole_coupling_size_MHz": 13.5, "highest_NQR_line_MHz": 7.55}, "Cr": {"Vzz_1e21_V_per_m2": -0.71, "asymmetry": 0.17, "isotope": "53Cr", "quadrupole_coupling_size_MHz": 2.59, "highest_NQR_line_MHz": 1.3}, "Se1": {"Vzz_1e21_V_per_m2": 12.7, "asymmetry": 0.32}, "Se2": {"Vzz_1e21_V_per_m2": -22.4, "asymmetry": 0.77}, "Se3": {"Vzz_1e21_V_per_m2": -35.9, "asymmetry": 0.16}}}, "ground_state": {"method": "r²SCAN", "program": "dft", "energy_above_hull_meV_per_atom": 83, "magnetic_order": "antiferromagnetic"}, "notes_on_the_results": {"notes": ["By Löwdin's projections, Ga's p orbital along the axis of Vzz holds 0.55 electrons, and the two across it 0.57 each on average. These counts move charge from anions to cations, so they compare only between sites with like neighbours, and to about 0.03 electron. In our tests an imbalance of under 0.2 electron followed the gradient poorly.", "Where the asymmetry is near 1, Vzz's sign and axis say little.", "The remaining notes are on the crystal's structure and ground state.", "Without a U, the gap in r²SCAN of a compound with moments on an open d shell can be several times too narrow."]}, "run_times": {"this_property": ["r²SCAN single point with electric field gradients (40 atoms, 48 k-points, spin-polarised): 8.3 min on 16 vCPUs (Intel Xeon).", "r²SCAN single point (40 atoms, 48 k-points, spin-polarised): 5.6 min on 16 vCPUs (Intel Xeon).", "Together these used 3.7 vCPU-hours."]}}